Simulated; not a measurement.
{"formula": "KLiTiI6", "space_group": "P312", "property": "electric field gradients and quadrupole couplings", "method": {"name": "r²SCAN+rVV10", "program": "dft", "known_error": "In our tests on 74 crystals, 83 quadrupole couplings of various elements lay typically 10% from the measured ones, and within 25% four times in five, though small ones can be far off."}, "notes": ["The gradients are for atoms at rest. Vzz is the tensor's principal value of largest size. A coupling is the size of eQVzz/h, for the isotope's tabulated quadrupole moment Q (Stone, IAEA, INDC(NDS)-0833, 2021).", "Spin–orbit coupling is left out, which can move the gradients at and beside I. In our tests it moved some heavy elements' by next to nothing, and Bi's in Bi₂Se₃ by over half.", "The remaining notes are on the crystal's structure and ground state.", "The gap of a halide in r²SCAN+rVV10 is typically 25 to 35% too narrow, by our tests.", "With spin–orbit coupling a gap in r²SCAN+rVV10 is usually too narrow, so it needn't be nearer the real one than the gap without."], "structure": {"cell": {"a": 7.401, "c": 7.294}, "sites": [["K", "1a", 0, 0, 0], ["Li", "1d", "1/3", "2/3", 0.5], ["Ti", "1f", "2/3", "1/3", 0.5], ["I", "6l", 0.3784, 0.0171, 0.72]], "relaxed_in": "r²SCAN+rVV10", "starting_structure": "a calculated one from the Alexandria database"}, "values": {"sites": {"K": {"Vzz_1e21_V_per_m2": -0.44, "asymmetry": 0.0, "isotope": "39K", "quadrupole_coupling_size_MHz": 0.642, "highest_NQR_line_MHz": 0.321}, "Li": {"Vzz_1e21_V_per_m2": 0.0}, "Ti": {"Vzz_1e21_V_per_m2": -0.23, "asymmetry": 0.0, "isotope": "49Ti", "quadrupole_coupling_size_MHz": 1.37, "highest_NQR_line_MHz": 0.293}, "I": {"Vzz_1e21_V_per_m2": 31.0, "asymmetry": 0.02, "Vzz_axis": "towards a neighbouring Ti", "isotope": "127I", "quadrupole_coupling_size_MHz": 515, "highest_NQR_line_MHz": 155}}}, "ground_state": {"method": "r²SCAN+rVV10", "program": "dft", "energy_above_hull_meV_per_atom": 44, "magnetic_order": "none"}, "notes_on_the_results": {"notes": ["Among the atoms of I, Vzz lies along 6 different directions.", "By Löwdin's projections, I's p orbital along the axis of Vzz holds 1.66 electrons, and the two across it 1.87 each on average. These counts move charge from anions to cations, so they compare only between sites with like neighbours, and to about 0.03 electron. In our tests such counts followed large changes of a gradient, but not always those of about 10%.", "At Li, Vzz is under 0.005 in size, and is counted as zero."]}, "run_times": {"this_property": ["r²SCAN+rVV10 single point with electric field gradients (9 atoms, 5×5×5 k-mesh): 40 s on 4 vCPUs (Intel Xeon).", "r²SCAN+rVV10 single point (9 atoms, 5×5×5 k-mesh): 51 s on 4 vCPUs (Intel Xeon).", "Together these used 6.1 vCPU-minutes."]}}